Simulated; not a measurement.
{"formula": "Sr5P8", "space_group": "C2/m", "property": "barrier to an ion's migration", "of": {"ion": "Sr", "charge": 2, "mechanism": "vacancy", "path": "the easiest"}, "method": {"name": "HSE06 in a supercell, on paths from nudged elastic bands in the learned potential PET-MAD", "program": "The DFT code, with UPET 0.3.1 and ASE 3.30 for the paths", "known_error": "In our tests on 21 barriers of charged defects in insulators, nearly all of them vacancies, HSE06 missed the measured one by 0.16 eV on average and was too low in 17, where r²SCAN missed by 0.13 eV."}, "notes": ["The barrier is the least energy, above the lowest form of one isolated vacancy, at which the hops that were found join into an endless path. The energy to make the vacancy, its binding to other defects, and zero-point motion are left out.", "The potential's own figures come from structures that the learned potential PET-MAD relaxed and DFT didn't. The potential was trained on r²SCAN, and has no notion of charge.", "HSE06 samples the supercell's whole zone with one special k-point.", "Within one search, any second potential only recalculates the energies, with no atom moved, and its figures aren't given here.", "An element's sites are numbered in the order in which the structure lists them.", "The search follows a limited number of forms and hops, and can miss a lower path.", "Fixed settings of the search for hops, unless a run says otherwise: BFGS relaxes the defect's forms to 0.015 eV/Å or for 150 steps, whichever comes first. Each hop is first relaxed halfway along, in up to 5 of the roomiest ways past the atoms in between. Only hops that may bear on a barrier, and a few more, get a band, by one of those ways. Another way gets one only if its middle lies below that band's top, so a lower way can be missed. A band starts with 5 to 9 images between its ends, and has springs of 1 eV/Å² and the improved tangent. FIRE moves it to 0.3 eV/Å or for 25 steps, and then, with its top image climbing and looser limits for the others, to 0.04 eV/Å or for 80 steps. A band that passes a resting place is split there. A top image that hasn't settled is then moved on its own, by BFGS. A hop is given up if its ends relax to other places, if over 0.12 eV/Å is left on its top image, or if an atom jumps over 2.2 Å between images. In a larger cell BFGS relaxes each form and saddle to 0.01 eV/Å or for 110 steps, with a saddle kept from moving along its unstable mode, or along its band if none is found. It counts as lost there if its fastest atom's distance to one of its 4 nearest neighbours changes by over 0.3 Å. Any band still running 120 minutes into the search is stopped, and so is any relaxation at 180 minutes.", "Fixed settings of the denser bands in PET-MAD: up to 12 hops that still have no saddle, and may decide the easiest path or the barrier that was asked for, get such bands from two starts, and keep the lower. Those have 7 to 35 images between their ends, whatever number the run has set, and springs of 5 eV/Å². FIRE moves them whole for up to 250 steps, and only then do their top images climb, by BFGS. They are given up 220 minutes into the search, and in this potential the search's other two limits on time are 180 minutes longer than usual.", "Fixed settings of DFT's correction of a hop: it takes up to 10 quasi-Newton steps, which start from the potential's force constants and move no atom over 0.2 Å. They end once the next is predicted to change the energy by under 0.02 eV, or 0.06 after the last that is allowed, and that change is added. A saddle whose first forces reach 0.15 eV/Å (rms) is also tested by a step off it, if any step is left. HSE06 takes its own such steps after the semilocal functional's, from that one's geometry and force constants wherever it has settled the cell.", "The remaining notes are on the crystal's structure and ground state.", "The gap in r²SCAN+rVV10 is typically 20 to 30% too narrow, by our tests."], "caution": "Some of these results are doubtful; see the notes after them.", "values": {"barrier_eV": 1.48, "path_crosses_the_crystal": "along a", "hops_calculated_in_DFT": [{"between": "Sr2 and Sr1", "length_Å": 4.22, "direction": "in the ab plane", "saddle_above_the_lowest_form_eV": 1.48}, {"between": "Sr2 and Sr2", "length_Å": 4.04, "direction": "in the ab plane", "saddle_above_the_lowest_form_eV": 1.54}], "energy_above_the_lowest_form_eV": {"Sr2": 0.0, "the form that turned up along a path": 0.02, "Sr1": 0.02}, "neighbours_of_the_moving_ion": {"at_the_limiting_saddle": "3 P at 2.77 to 3.15 Å, 3 more P at 3.38 to 3.57 Å and 3 Sr at 3.58 to 3.83 Å", "nearest_other_atom_there": "P at 3.63 Å", "nearest_P_there_had_they_not_moved": "2.20 to 3.03 Å", "nearest_P_when_it_is_on_its_lattice_site": "8 at 3.00 to 3.49 Å"}, "by_the_learned_potential_alone": {"barrier_without_size_correction_eV": null, "energies_along_the_limiting_hop_without_size_correction_eV": [0.14, 0.28, 0.63, 1.21, 1.49, 1.2, 0.67, 0.29, 0.1], "limiting_hop_bows_by_Å": 0.2}}, "structure": {"cell": {"a": 7.219, "b": 12.406, "c": 7.826, "beta": 108.19}, "sites": [["Sr", "2a", 0, 0, 0], ["Sr", "4g", 0, 0.3234, 0], ["Sr", "4h", 0, 0.1651, 0.5], ["P", "4i", 0.2891, 0, 0.7391], ["P", "4i", 0.4481, 0, 0.3393], ["P", "8j", 0.2245, 0.3527, 0.7352]], "relaxed_in": "r²SCAN+rVV10", "starting_structure": "a calculated one, made by putting other elements into a structure from the Materials Project or the Crystallography Open Database and relaxing it with the learned potential PET-OMat"}, "ground_state": {"method": "r²SCAN+rVV10", "program": "dft", "energy_above_hull_meV_per_atom": 5, "magnetic_order": "none"}, "notes_on_the_results": {"notes": ["The supercell has 52 atoms and repeats every 8.8 Å, with the crystal's lattice held. The vacancy is made by removing Sr²⁺, against a uniform background charge, so no polaron goes with it. The lattice is r²SCAN+rVV10's, and HSE06's own could give another barrier. Nothing is added to HSE06 for the dispersion forces that the ground state's method has. The potential has no notion of charge, so its own energies may be those of another charge.", "As the potential relaxes it in this supercell, without DFT, the vacancy can rest in several forms. The lowest turned up only along one of the paths, and is at Sr1. Another, which is 0.10 eV higher, is at Sr1 too, with the atoms round it relaxed differently. Another, which is 0.14 eV higher, is at Sr2. Another, which is 1.06 eV higher, is at Sr3. As DFT relaxed the form that turned up along a path, an atom moved 0.8 Å, so its energy may be another form's.", "The potential, which knows no charge, moves atoms of another element by over 0.7 Å, so DFT also started the charged vacancy without that move. From both starts DFT left those atoms in the same places, to within 0.6 Å, though these needn't be where the potential put them.", "The potential's figures are counted from its own lowest form, which it puts 0.14 eV below the one that is lowest in HSE06.", "The barrier isn't corrected for the strain between the defect and its periodic copies, which is often worth 0.1 eV. The potential's correction, from a cell of 312 atoms (20.0 Å), wasn't applied, since its energies shift there against each other by up to 0.34 eV, which is more than strain would explain, so the cell's size may matter more than usual. The potential's own barrier is about the same in both cells, at 1.49 and 1.48 eV. By a sum over point charges, the charge's interaction with its copies makes the barrier too high by about 0.5 eV divided by the static permittivity, which wasn't calculated.", "For comparison, r²SCAN+rVV10 by the DFT code puts the limiting saddle 1.53 eV above the same form of the vacancy, in the same supercell, where HSE06 has 1.48.", "On the vacancy as r²SCAN+rVV10 had relaxed it, HSE06 found forces of 0.11 eV/Å (rms), and took 1 step, which moved atoms by up to 0.05 Å. On the saddle as r²SCAN+rVV10 had relaxed it, HSE06 found forces of 0.11 eV/Å (rms), and took 1 step, which moved atoms by up to 0.06 Å.", "Of 12 candidate hops, the potential has a finished band for each. With no correction for the cell's size, it has the limiting hop's top at 1.49 eV. The lowest hops that this calculation left to the potential are one from Sr2 to Sr1, of 4.01 Å along b, with its top at 1.68 eV; one from Sr2 to Sr2, of 4.38 Å along b, at 2.05 eV; one from Sr1 to Sr3, of 4.42 Å in the bc plane, at 2.22 eV.", "HSE06's barrier was sought only for the easiest path. In the semilocal functional, the easiest path takes 1.54 eV, and joining hops into one network in all three directions takes 2.03 eV, by a calculation that rests partly on structures which only the potential relaxed.", "The potential's own barrier has no value, since the vacancy's forms shift against each other by 0.34 eV between supercells of 52 and 312 atoms. Taken as they stand, its energies give 1.49 eV in this supercell."]}, "run_times": {"this_property": ["HSE06 single point, 13 runs: from 12 s (13 atoms, 3×3×3 k-mesh) to 69 s (51 atoms, 1 k-point, charged cell) on 16 vCPUs, summing to 9.7 min.", "r²SCAN+rVV10 single point, 20 runs: from 9 s (13 atoms, 3×3×3 k-mesh) to 36 s (51 atoms, 1 k-point, charged cell) on 4 vCPUs (Intel Xeon), summing to 8.9 min.", "The learned potential PET-MAD, relaxations and nudged elastic bands for a vacancy's hops, then single points of the smaller cell in PET-OMat (51 atoms, at least 12 paths, minima and saddles relaxed again with 311 atoms): 17 min on 16 vCPUs (Intel Xeon).", "The learned potential PET-MAD, finite-difference Hessian to precondition DFT's steps, 6 runs (51 atoms): 35 to 41 s each on 4 vCPUs (AMD EPYC), summing to 3.9 min.", "Together these used 8.1 vCPU-hours."]}}